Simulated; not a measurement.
{"formula": "CaPd5Sn", "space_group": "P4/mmm", "property": "optical response and colour of a metal", "method": {"name": "r²SCAN", "program": "dft", "known_error": "In our tests on 21 metals, its reflectance near 633 nm missed the measured one by 4 percentage points in the median, but by 19 to 28 in copper, TiN and AuAl₂, and in an earlier test by 38 in VN."}, "notes": ["The spectrum is that of independent particles, without local fields or spin–orbit coupling. The free electrons' damping isn't calculated, but taken as 0.1 eV. The transitions between bands are smeared by 0.1 eV, and their lifetimes, which would smooth peaks and dips, are left out.", "A reflectance is a flat surface's at normal incidence, and the colour is that of its mirror reflection in daylight. They and ε are means over polarisations. The film is free-standing and has that mean ε, and the sunlight is AM1.5G. The sphere is far smaller than the wavelength, and a value for a range is a mean over photon energy.", "The lowest plasmon is taken as the first energy at which ε₁ rises through zero with an ε₂ under 2, or under 5 if that zero is sharp."], "values": {"unscreened_plasma_energy_of_free_electrons_eV": 4.59, "least_unscreened_plasma_energy_over_polarisations_eV": 4.46, "polarisation_of_plasmon_and_onset": "none, as they are those of the mean ε", "lowest_plasmon_eV": null, "interband_onset_eV": 0.33, "reflectance_percent": {"450 nm": 49, "550 nm": 54, "633 nm": 55, "650 nm": 55}, "permittivity_at_633_nm": {"ε1": -1.3, "ε2": 21}, "interband_ε2": {"0.5 eV": 18, "0.75 eV": 23, "1 eV": 26, "1.25 eV": 20, "1.5 eV": 22, "2 eV": 20, "3 eV": 12, "5 eV": 6.5}, "plasmonic_quality_−ε1/ε2_at_633_nm": 0.06, "colour_CIELAB": {"L*": 79, "a*": -1, "b*": 4, "C*": 5}, "sunlight_absorbed_by_an_opaque_piece_percent": 44, "daylight_through_a_10_nm_film_percent": 25, "width_of_hyperbolic_range_eV": 0.0, "absorption_of_a_small_sphere_in_water_um2_per_um3": {"400 to 700 nm": 18, "700 to 1350 nm": 6.0}, "mean_interband_ε2_from_800_to_2500_nm": 23}, "structure": {"cell": {"a": 4.108, "c": 7.459}, "sites": [["Ca", "1a", 0, 0, 0], ["Pd", "1c", 0.5, 0.5, 0], ["Pd", "4i", 0, 0.5, 0.2776], ["Sn", "1d", 0.5, 0.5, 0.5]], "relaxed_in": "r²SCAN", "starting_structure": "a calculated one from the Alexandria database"}, "ground_state": {"method": "r²SCAN", "program": "dft", "energy_above_hull_meV_per_atom": 87, "magnetic_order": "none"}, "notes_on_the_results": {"notes": ["The free electrons' plasma energy is 4.59 eV (4.5 across c and 4.8 along c). The mean ε₁ first rises through zero at 1.20 eV, but with an ε₂ of 21 that is too damped to count as a plasmon. The mean ε has no plasmon up to 24 eV. By axis, the lowest plasmons are: 7.92 eV (a zero at 1.03 eV is too damped) across c and none under 8 eV (a zero at 0.79 eV is too damped) along c.", "Up to 8 eV, the mean ε₂ of the transitions between bands has a local peak of 27 at 0.7 eV. It first reaches 1 at 0.33 eV.", "At 633 nm, depending on the polarisation, it reflects 57% across c and 53% along c, a contrast of 4 points.", "The absorption of a small sphere of it in water has no strong, clear peak between 0.5 and 5 eV, but rises to 76 μm² per μm³ by 5 eV. The sphere's plasmon needs ε₁ near −3.5 and a small ε₂.", "From 4.20 eV to 4.82 eV, ε₁ is negative for one polarisation and positive for another, and that is the widest of several such stretches. But to count as hyperbolic it has to be larger in size than ε₂ in both, and no such range is 0.05 eV wide. Within that stretch it comes nearest at 4.44 eV, where ε is 0.75 + 6.9i across c and −1.9 + 7.4i along c."]}, "run_times": {"this_property": ["r²SCAN single point with independent-particle optics (7 atoms, 486 k-points, 126 bands, k·p interpolation between the k-points): 1.9 min on 4 vCPUs (Intel Xeon)."]}}